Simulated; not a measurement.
{"formula": "Ti2Nb2GaC3", "space_group": "P6_3/mmc", "property": "Bader charges", "method": {"name": "r²SCAN, with Bader's analysis of the density", "program": "our DFT code", "known_error": "In our tests on over 100 crystals, our DFT code's and VASP's mean charges of an element differed by 0.01 e in the median, and by about 0.3 e at most, in perchlorates, where our DFT code's match a calculation with all the electrons."}, "notes": ["Sites are numbered by element in the order of the structure's list, and are given only where an element's atoms differ by 0.05 e or more.", "A Bader charge is not an oxidation state: in a salt it's usually smaller, and in an alloy it also counts how the atoms share the space.", "Our own script averages the atoms' charges, and gives any maximum of the density on a bond between two like atoms of a non-metal or metalloid to those atoms.", "Electrons between the atoms, as in an electride, count as an atom's unless the density has a maximum there."], "values": {"mean_charges_e": {"Ti": 1.51, "Nb": 1.82, "Ga": -0.95, "C": -1.91}, "charges_of_unlike_sites_e": {"C1": -1.84, "C2": -1.94}, "mean_basin_volumes_Å3": {"Ti": 9.7, "Nb": 10.8, "Ga": 22.1, "C": 12.1}}, "structure": {"cell": {"a": 3.123, "c": 23.55}, "sites": [["Ti", "4e", 0, 0, 0.1592], ["Nb", "4f", "1/3", "2/3", 0.0559], ["Ga", "2c", "1/3", "2/3", 0.25], ["C", "2a", 0, 0, 0], ["C", "4f", "1/3", "2/3", 0.6128]], "relaxed_in": "r²SCAN", "starting_structure": "a calculated one, made by putting other elements into a structure from the Materials Project or the Crystallography Open Database and relaxing it with the learned potential PET-OMat"}, "ground_state": {"method": "r²SCAN", "program": "our DFT code", "energy_above_hull_meV_per_atom": 35, "magnetic_order": "none"}, "run_times": {"this_property": ["Our DFT code, r²SCAN single point with Bader charges (16 atoms, 768 k-points): 11 s on 16 vCPUs (AMD EPYC)."]}}